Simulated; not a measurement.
{"defect": "interstitial H", "place": "3.6 Å into the amorphous SiO₂ from interface 1, amorphous Al₂O₃ under amorphous SiO₂", "stack": "amorphous Al₂O₃ on amorphous SiO₂", "series": ["interstitial H in a stack of amorphous Al₂O₃ on amorphous SiO₂, by its depth at interface 1, amorphous Al₂O₃ under amorphous SiO₂"], "model": "The clean cell has 235 atoms and is 11.0 × 11.0 Å in the plane. It repeats 11 Å of amorphous Al₂O₃ and 13 Å of amorphous SiO₂, with no vacuum. The periodic stack has 11 Å of amorphous Al₂O₃ and 13 Å of amorphous SiO₂, with two abrupt interfaces and no hydrogen. Both glasses were melted and quenched together, with walls to keep their cations from mixing, on the learned potential NEP89, and then annealed on the learned potential PET-MAD, while a restraint kept the layers from polarising along the normal. This one was chosen from 8 that r²SCAN relaxed, by their energies, gaps, built-in fields and odd coordinations. r²SCAN aged it by keeping whichever of 140 local disturbances lowered it, and relaxed its atoms and its period at a fixed area. It is one model of many possible local structures.", "method": "Plane-wave PAW DFT in our DFT code, with waves that fade out about a cutoff of 510 eV and end at 561, the one k-point (¼, ¼, ¼) and 0.01 eV of Gaussian smearing. The meta-GGA r²SCAN and the screened hybrid HSE06 each relaxed all the atoms, at a fixed lattice. The learned potential PET-MAD, which knows no charge, relaxed 74 starts near this site and proposed 26 forms. Rough neutral single points, and then the relaxed states' orbitals, suggested which charges could be stable with the Fermi level between about -0.5 and 7.0 eV on HSE06's scale below. No charge past ±4 was tried, nor past ±2 in a cell that differs from the clean one only by an O atom or an added H. r²SCAN relaxed the likeliest forms, and some that were built by rule, with the charge +1, 0 or −1. In each charge that it held, it also relaxed any new form among the lowest two that another learned potential found from those forms and 32 or more distortions. That search had two rounds, whose starts and forms are counted together, repeats included. The second had more and other distortions, and handed up to twice as many forms to r²SCAN. HSE06 relaxed the lowest of them and further starts, with the charge +1, 0 or −1. Each charge's lowest state was then solved again, in every functional, with a free spin and a search for lower electronic states. A charge counts only if it stays at the defect. Its periodic images are removed by this study's own solution of Komsa and Pasquarello's model, with a Gaussian charge and a fitted dipole between layers of calculated permittivity, lined up at the far atoms. As a check, HSE06 relaxed each state again in a cell of twice the area, without that search. A layer's band edges are calculated apart, in the same functional on a k-mesh, and lined up by the potential at its inner atoms. They are the bulk material's, and lack a thin layer's confinement, though a monolayer's are those of the lone sheet. A crystal's have r²SCAN's shift from spin–orbit coupling, which nothing else has, and a glass's lie in the tails of its bands. No energy has vibrations or temperature.", "known_errors": "Against 10 measured levels of dangling bonds at Si and SiC under SiO₂, HSE06 was 0.58 eV off on average (28% of the gap). That failed our check, as it did no better between like cases than predicting no change. On Si its +1/0 levels were on average 0.31 eV too low (28%), and its 0/−1 levels 0.13 eV too high (12%). On SiC those of a C adatom over a second-layer C, which may not be the measured centre, were 2.01 eV too high (62%). Against 46 measured levels of main-group defects in bulk crystals, placed in the middle of such stacks' channels, HSE06 gave a value for 43, and was 0.13 eV off on average (7% of the gap). That missed our marks, but beat predicting no change between like cases. Against 24 measured levels of transition metals placed likewise, HSE06 was 0.18 eV off on average (13% of the gap). That passed our check. Against 9 measured levels in insulators, which are less surely assigned, HSE06 gave a value for 7, and was 0.54 eV off on average (8% of the insulator's calculated gap), mostly too low. That missed our marks, but beat predicting no change between like cases. Against 36 measured valence offsets at insulators, HSE06 was 0.73 eV off on average (36% of their size), mostly too low. That missed our marks, but beat predicting no change between like cases. HSE06's isotropic hyperfine couplings were a median of 22% from 9 measured ones. That missed our marks, but beat predicting no change between like cases. A 4×4 k-mesh moved r²SCAN's formation energies of seven defects by up to 0.03 eV (about 1%) in a stack on Si that is 12 Å wide, and a Si vacancy's by 0.18 eV (about 5%) in one of 11 Å. The search for forms had one round unless the method says two, and it can miss a lower one, above all in a glass. After one round, a harder search put some charge over 0.1 eV lower in r²SCAN in 18 of 70 random defects, by 0.55 eV on average (19% of those formation energies) and up to 1.3. After two, a third round did so in 8 of 50 others, by 0.47 eV on average (23% of those formation energies) and up to 1.0. A state with fewer than two unpaired electrons had our DFT code's light search for lower electronic states, and its standard one lowered none of 180 such states. In 139 defects, VASP's r²SCAN levels on the same structures differed by 0.02 eV on average (0.8% of the first layer's HSE06 gap).", "notes": ["The defect may have further levels in its own layer's wider gap, since a charge whose orbital lies in the bands of amorphous Al₂O₃ can't be kept on it here.", "In charge +1 it lies 1.3 Å into the amorphous SiO₂ from interface 1, amorphous Al₂O₃ under amorphous SiO₂.", "In charge −1 it lies 1.4 Å into the amorphous SiO₂ from interface 1, amorphous Al₂O₃ under amorphous SiO₂."], "conventions": "Edges, levels and orbitals count from each functional's own valence edge of amorphous Al₂O₃, where that layer comes nearest to the defect. A formation energy has the Fermi level there, and exchanges atoms with H₂ molecules. Atoms keep their numbers in the clean stack. The near atoms' places count from the defect's centre, with z across the layers. Each is at its periodic image nearest that, so a bond may cross the cell's edge. An IAO charge is an atom's charge in our DFT code's intrinsic atomic orbitals. A distortion includes any shift of whole layers against each other, which so small a cell can exaggerate.", "band_edges_eV": {"HSE06": {"amorphous Al₂O₃": {"valence": 0.0, "conduction": 5.44}, "amorphous SiO₂": {"valence": -0.52, "conduction": 6.96}}, "HISS": {"amorphous Al₂O₃": {"valence": 0.0, "conduction": 6.51}, "amorphous SiO₂": {"valence": -0.52, "conduction": 8.02}}, "TASK": {"amorphous Al₂O₃": {"valence": 0.0, "conduction": 6.12}, "amorphous SiO₂": {"valence": -0.55, "conduction": 7.94}}, "r²SCAN": {"amorphous Al₂O₃": {"valence": 0.0, "conduction": 4.37}, "amorphous SiO₂": {"valence": -0.51, "conduction": 5.86}}}, "lowest held charges as the Fermi level rises through the gap of amorphous Al₂O₃": {"HSE06": ["+1", "−1"], "HISS": ["+1", "−1"], "TASK": ["+1", "−1"], "r²SCAN": ["+1", "−1"]}, "charge_transition_levels": [{"charges": "+1/0", "eV": {"HSE06": 5.42, "HISS": 6.07, "TASK": 4.53, "r²SCAN": 4.45}, "against amorphous Al₂O₃": {"in the gap": ["HSE06", "HISS", "TASK"], "over the conduction edge": ["r²SCAN"]}, "in_HSE06": {"both_charges_can_be_the_lowest": false, "mass_weighted_distortion_angstrom_root_u": 3.7, "note": "The two charges differ in their bonds, so the distortion and any relaxation energy include that rebonding, which may have a barrier.", "from the edges of amorphous Al₂O₃, eV": {"over_valence": 5.42, "under_conduction": 0.02}, "from the edges of amorphous SiO₂, eV": {"over_valence": 5.94, "under_conduction": 1.53}, "eV in a cell of twice the area": 5.42}}, {"charges": "+1/−1", "eV": {"HSE06": 3.87, "HISS": 4.56, "TASK": 3.28, "r²SCAN": 2.97}, "against amorphous Al₂O₃": {"in the gap": ["HSE06", "HISS", "TASK", "r²SCAN"]}, "in_HSE06": {"both_charges_can_be_the_lowest": true, "mass_weighted_distortion_angstrom_root_u": 9.4, "note": "The two charges differ in their bonds, so the distortion and any relaxation energy include that rebonding, which may have a barrier.", "from the edges of amorphous Al₂O₃, eV": {"over_valence": 3.87, "under_conduction": 1.57}, "from the edges of amorphous SiO₂, eV": {"over_valence": 4.38, "under_conduction": 3.09}, "eV in a cell of twice the area": 3.89}}, {"charges": "0/−1", "eV": {"HSE06": 2.31, "HISS": 3.04, "TASK": 2.03, "r²SCAN": 1.48}, "against amorphous Al₂O₃": {"in the gap": ["HSE06", "HISS", "TASK", "r²SCAN"]}, "in_HSE06": {"both_charges_can_be_the_lowest": false, "mass_weighted_distortion_angstrom_root_u": 8.9, "note": "The two charges differ in their bonds, so the distortion and any relaxation energy include that rebonding, which may have a barrier.", "from the edges of amorphous Al₂O₃, eV": {"over_valence": 2.31, "under_conduction": 3.12}, "from the edges of amorphous SiO₂, eV": {"over_valence": 2.83, "under_conduction": 4.64}, "eV in a cell of twice the area": 2.35}}], "U = E(q+1) + E(q−1) − 2E(q), in eV, by q": {"0": {"HSE06": -3.11, "HISS": -3.03, "TASK": -2.5, "r²SCAN": -2.97}}, "charge_states": [{"charge": "+1", "formation_energy_eV": {"HSE06": -3.13, "HISS": -3.79, "r²SCAN": -2.2}, "in_HSE06": {"net_spin_moment_mu_B": 0, "atoms": [{"atom": "H236", "bonds_angstrom": {"O171": 0.994}, "iao_charge": 0.4}], "new_bonds_angstrom": {"O171–H236": 0.99}, "largest_move_of_a_host_atom_angstrom": {"within 5 Å": 0.24, "beyond": 0.06}, "included_correction_for_periodic_images_eV": 0.2, "near_atoms_angstrom": {"H236": [1.41, 0.01, -2.33], "O201": [-0.54, -0.21, 2.93], "O109": [1.62, -1.26, 2.24], "O85": [-1.78, -1.21, -2.25], "O107": [-1.61, 2.65, -0.51], "O196": [0.02, 0.67, -3.08], "O195": [0.91, 2.94, -0.77], "O171": [2.22, -0.57, -2.29], "O222": [3.2, -0.81, 0.22], "O103": [-0.69, -3.24, -0.97], "Si149": [-0.85, -0.63, -3.4], "Si131": [3.4, -0.03, -1.15], "Si152": [0.45, -1.43, 3.31], "Si150": [-2.14, -2.6, -1.43], "O170": [3.2, 1.55, -0.86], "Si146": [3.09, -0.72, 1.85], "O66": [-3.09, -2.13, -0.24]}}, "change of HSE06's formation energy in a cell of twice the area, eV": 0.0, "higher_forms_without_the_electronic_search": {"r²SCAN": [{"eV_higher": 1.06, "net_spin_moment_mu_B": 0, "new_bonds_angstrom": {"O85–H236": 0.97}}, {"eV_higher": 1.1, "net_spin_moment_mu_B": 0, "new_bonds_angstrom": {"O195–H236": 0.97}}]}}, {"charge": "0", "formation_energy_eV": {"HSE06": 2.29, "HISS": 2.28, "r²SCAN": 2.26}, "in_HSE06": {"net_spin_moment_mu_B": 1, "atoms": [{"atom": "H236", "bonds_angstrom": {}, "iao_charge": 0.01}], "largest_move_of_a_host_atom_angstrom": {"within 5 Å": 0.01, "beyond": 0.01}, "hirshfeld_spins": {"H236": 0.86}, "hyperfine_couplings_MHz": [{"atom": "H236", "isotope": "H-1", "isotropic": 1457.6, "principal_values": [1456.9, 1457.4, 1458.5]}, {"atom": "O201", "isotope": "O-17", "isotropic": -5.4, "principal_values": [-7.3, -4.5, -4.4]}, {"atom": "O109", "isotope": "O-17", "isotropic": -2.5, "principal_values": [-4.4, -1.5, -1.5]}, {"atom": "Si131", "isotope": "Si-29", "isotropic": 0.2, "principal_values": [-0.5, 0.5, 0.6]}], "localised_orbitals": [{"eV": 0.25, "spin": "up", "filling": 1.0, "share_on_the_near_atoms": 0.97, "largest_shares": {"H236": 0.87}}, {"eV": 7.06, "spin": "down", "filling": 0.0, "share_on_the_near_atoms": 0.47, "largest_shares": {"H236": 0.28}}], "included_correction_for_periodic_images_eV": 0.0, "near_atoms_angstrom": {"H236": [0.0, 0.0, 0.0], "O201": [-0.53, -0.23, 2.92], "O109": [1.66, -1.27, 2.25], "O85": [-1.76, -1.19, -2.26], "O107": [-1.62, 2.66, -0.56], "O195": [0.9, 2.95, -0.83], "O196": [-0.07, 0.76, -3.15], "O171": [2.26, -0.8, -2.24], "O222": [3.27, -0.84, 0.24], "O103": [-0.68, -3.25, -0.98], "Si131": [3.33, -0.15, -1.23], "Si149": [-0.82, -0.58, -3.41], "O170": [3.14, 1.45, -0.9], "Si152": [0.47, -1.45, 3.3], "Si150": [-2.11, -2.58, -1.46], "Si146": [3.11, -0.72, 1.83], "O66": [-3.06, -2.15, -0.25]}}, "change of HSE06's formation energy in a cell of twice the area, eV": 0.0}, {"charge": "−1", "formation_energy_eV": {"HSE06": 4.6, "HISS": 5.32, "r²SCAN": 3.74}, "in_HSE06": {"net_spin_moment_mu_B": 0, "atoms": [{"atom": "H236", "bonds_angstrom": {"Si149": 1.471}, "iao_charge": -0.15}, {"atom": "Al30", "bonds_angstrom": {"O177": 1.727, "O60": 1.777, "O96": 1.799, "O194": 1.857}, "bond_angles_degrees": [83.9, 92.3, 97.5, 111.6, 118.5, 148.8], "iao_charge": 1.38, "iao_charge_in_the_clean_stack": 1.33}, {"atom": "O175", "bonds_angstrom": {"Al25": 1.831, "Al20": 1.903, "Al36": 1.948}, "bond_angles_degrees": [91.1, 95.5, 117.0], "iao_charge": -0.89, "iao_charge_in_the_clean_stack": -0.85}], "new_bonds_angstrom": {"Al11–O85": 1.97, "Al23–O196": 2.04, "Si149–H236": 1.47}, "broken_bonds_angstrom": {"Al30–O175": 2.65}, "largest_move_of_a_host_atom_angstrom": {"within 5 Å": 1.26, "beyond": 0.44}, "included_correction_for_periodic_images_eV": -0.01, "near_atoms_angstrom": {"H236": [-0.61, 0.39, -2.21], "O201": [-0.52, -0.23, 2.94], "O107": [-1.6, 2.58, -0.53], "O109": [1.68, -1.27, 2.27], "O195": [0.9, 2.88, -0.83], "O171": [2.24, -0.77, -2.26], "O222": [3.23, -0.82, 0.21], "O103": [-0.76, -3.27, -1.03], "Si149": [-0.63, -0.4, -3.45], "Si131": [3.32, -0.14, -1.26], "O170": [3.16, 1.46, -0.95], "O85": [-1.97, -1.45, -2.7], "Si152": [0.49, -1.45, 3.31], "Si146": [3.12, -0.72, 1.8], "O66": [-3.07, -2.08, -0.36], "Si150": [-2.19, -2.64, -1.59], "O196": [0.48, 0.66, -4.27], "O60": [-3.23, -1.64, -6.33], "O96": [5.02, -0.56, -6.47], "O194": [4.96, -2.98, -6.14], "Al30": [-4.86, -1.86, -7.02], "O177": [-4.45, -3.07, -8.18], "Al36": [4.17, -0.34, -9.22], "Al20": [-5.1, 1.83, -8.61], "O175": [-4.93, -0.03, -8.94], "Al25": [-4.55, -0.54, -10.66]}}, "change of HSE06's formation energy in a cell of twice the area, eV": 0.03, "higher_forms_without_the_electronic_search": {"r²SCAN": [{"eV_higher": 0.44, "net_spin_moment_mu_B": 0, "new_bonds_angstrom": {"Si149–H236": 1.46}, "broken_bonds_angstrom": {"Al8–O116": 2.61, "O64–Si149": 2.89}}, {"eV_higher": 0.62, "net_spin_moment_mu_B": 0, "new_bonds_angstrom": {"Al11–O121": 2.08, "Al32–O118": 1.93, "Al39–O195": 2.08, "Al39–H236": 1.66, "Al50–H236": 1.87}, "broken_bonds_angstrom": {"Al39–O206": 3.3}}, {"eV_higher": 0.78, "net_spin_moment_mu_B": 0, "new_bonds_angstrom": {"Al39–O195": 2.0, "Si133–H236": 1.49}, "broken_bonds_angstrom": {"Al39–O213": 3.19}}, {"eV_higher": 1.46, "net_spin_moment_mu_B": 0, "new_bonds_angstrom": {"Al11–O85": 1.99, "Si150–H236": 1.51}}, {"eV_higher": 1.64, "net_spin_moment_mu_B": 0, "new_bonds_angstrom": {"Al11–O121": 2.06, "Al32–O118": 1.96, "Si161–H236": 1.55}}, {"eV_higher": 1.97, "net_spin_moment_mu_B": 0, "new_bonds_angstrom": {"Si131–H236": 1.53}}]}}], "agreement_of_the_functionals": {"formation_energies_of_one_sign": "3 of 3"}, "run_times": ["r²SCAN relaxation in our DFT code, 24 runs (235 to 236 atoms): 40 to 453 s each on 16 vCPUs (AMD EPYC, AMD EPYC 9755, Intel Xeon, Intel Xeon 6975P-C).", "search of the defect's forms with the learned potential PET-MAD, 2 runs (236 atoms): 431 to 487 s each on 16 vCPUs (AMD EPYC).", "r²SCAN single point with a search for lower states in our DFT code, 4 runs (235 to 236 atoms): 67 to 402 s each on 16 vCPUs (AMD EPYC, Intel Xeon).", "r²SCAN rough single points on the proposed forms in our DFT code, 4 runs (236 atoms): 16 to 139 s each on 16 vCPUs (AMD EPYC, Intel Xeon, Intel Xeon Platinum 8375C).", "relaxations with a learned potential, and not DFT, 6 runs (236 atoms): 7 to 17 s each on one shared H100.", "HSE06 relaxation in our DFT code, 2 runs (235 to 470 atoms): 16 to 18 s each on one H200.", "HSE06 single point with a search for lower states in our DFT code (235 atoms): 25 s on one H200.", "HSE06 relaxation in our DFT code, 3 runs (236 atoms): 205 to 549 s each on 16 vCPUs (AMD EPYC, Intel Xeon).", "HSE06 single point with a search for lower states in our DFT code, 4 runs (236 atoms): 1,144 to 3,724 s each on 16 vCPUs (AMD EPYC, Intel Xeon).", "HISS single point with a search for lower states in our DFT code, 3 runs (236 atoms): 743 to 1,104 s each on 16 vCPUs (AMD EPYC).", "HISS single point with a search for lower states in our DFT code (235 atoms): 36 s on one H200.", "TASK single point with a search for lower states in our DFT code, 4 runs (235 to 236 atoms): 71 to 155 s each on 16 vCPUs (AMD EPYC, Intel Xeon).", "HSE06 relaxation in our DFT code, 2 runs (471 atoms): 438 to 455 s each on 32 vCPUs (AMD EPYC).", "HSE06 relaxation in our DFT code (471 atoms): 36 s on one H100."]}